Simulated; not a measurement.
{"formula": "Ba8Pd5Ag", "space_group": "I-4", "property": "orbital make-up of the electronic states", "method": {"name": "r²SCAN, with Löwdin's projections of the states", "program": "our DFT code", "known_error": "In our tests on 61 crystals, our DFT code and VASP agreed within 0.05 eV on a centre and 1 point on a share nine times in ten, but another choice of orbitals often changes a share by 10 to 60% of itself, and typically moves a centre by 0.1 eV, or by 0.3 for an early metal's d and 0.7 for a metal's p."}, "notes": ["Our DFT code projects the states on free atoms' orbitals, made orthogonal by Löwdin's method, and our own script averages over energy, so counts and shares are approximate.", "A shell's centre is the mean energy of the middle 80% of its filled states, over all its element's atoms, and its marks are the means around their 10% and 90% points. Its count includes its share of the bonds, so a formally empty shell has one too.", "Energies are from the Fermi level, and states are counted down to −12 eV, or −17 for Ba 5p. A shell may have gaps between its marks, so its centre is a mean and needn't be a level. Weight in a distant band can pull a mark far out, and the centre too.", "Densities of states are of both spins, and are converged to about 5%, except beside narrow peaks and in dips. Those at the Fermi level are averaged over about 0.1 eV, so beside a steep edge they take in its tail.", "The rest of the states lies in shells that aren't named, such as most elements' outer s, or in no orbital, as between the atoms. Most metals' empty p shells aren't projected on, so their neighbours' counts and shares take in part of that weight.", "The empty d shell of Ba is projected on for the shares, and not for the counts.", "The d shell of Ba is wide enough to take in part of the neighbours' states, so its weight at the Fermi level can be too high.", "These states are calculated without spin–orbit coupling, which would split Ba 5p."], "values": {"filled_shells": {"Ba 5p": {"electrons_per_atom": 6.0, "centre_eV": -14.16, "lower_mark_eV": -14.5, "upper_mark_eV": -13.9}, "Pd 4d": {"electrons_per_atom": 9.7, "centre_eV": -2.67, "lower_mark_eV": -2.9, "upper_mark_eV": -2.4}, "Ag 4d": {"electrons_per_atom": 9.9, "centre_eV": -5.11, "lower_mark_eV": -5.2, "upper_mark_eV": -5.1}}, "states_at_the_fermi_level_per_eV_per_atom": 0.66, "mean_states_per_eV_per_atom_in_ranges_from_the_fermi_level": {"−1.5 to 0 eV": 0.28, "−0.3 to 0 eV": 0.46, "0 to 0.3 eV": 0.65, "0 to 1.5 eV": 0.97}, "shares_at_the_fermi_level_percent": {"Ba 5d": 66, "Pd 4d": 4, "the rest": 29}, "states_at_the_fermi_level_per_eV_per_atom_of_its_element": {"Ba 5d": 0.77, "Pd 4d": 0.074, "Ag 4d": 0.02}}, "structure": {"cell": {"a": 9.928, "c": 9.823}, "sites": [["Ba", "8g", 0.06, 0.3078, 0.9331], ["Ba", "8g", 0.0669, 0.1794, 0.3167], ["Pd", "2a", 0, 0, 0], ["Pd", "8g", 0.1295, 0.2473, 0.6253], ["Ag", "2c", 0, 0.5, 0.25]], "relaxed_in": "r²SCAN", "starting_structure": "a calculated one from the Alexandria database"}, "ground_state": {"method": "r²SCAN", "program": "our DFT code", "energy_above_hull_meV_per_atom": 27, "magnetic_order": "none"}, "notes_on_the_results": {"notes": ["Within 1.5 eV of the Fermi level the density of states, per eV and atom and averaged over about 0.1 eV, is highest (1.45) at +1.30 eV. Unaveraged, it is under 0.002, as in a gap or a very light band, from about −1.23 to −0.63 eV."]}, "run_times": {"this_property": ["Our DFT code, r²SCAN single point with density of states, 2 runs (14 atoms, 5×5×5 k-mesh, 10×10×10 k-mesh for the density of states): 90 s to 2.9 min each on 16 vCPUs.", "Of these, the runs added for the analysis of the shells (methods run: r²SCAN) used 46 vCPU-minutes.", "Of these, the runs added for the analysis of the Fermi level (methods run: r²SCAN) used 24 vCPU-minutes.", "A calculation may also rest on runs that weren't added for it."]}}